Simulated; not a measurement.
{"formula": "Ce2H2I3Cl", "space_group": "P3m1", "property": "altermagnetism and spin splitting", "method": {"name": "r²SCAN+rVV10", "program": "dft", "known_error": "Its classing of a given order agreed with a second analysis for all 137 antiferromagnets in our tests, so it is as sure as the calculated order and structure."}, "notes": ["These values belong to the calculated collinear order, which may well not be the real one, and another order would have others.", "The values leave out spin–orbit coupling.", "The remaining notes are on the crystal's structure and ground state.", "r²SCAN leaves the 4f electron of trivalent Ce at the Fermi level, which can make an insulator a metal. A partly filled 4f shell has several states in r²SCAN, and a calculation can end in one that is up to 0.1 eV per atom above the lowest.", "Beside the open 4f shell of trivalent Ce, Eu or Yb, the gap in r²SCAN+rVV10 usually opens at the 4f levels, and was 4 to 8 times too narrow in our tests on five oxides.", "r²SCAN+rVV10 can choose the wrong magnetic order, or give one to a crystal that really has none."], "caution": "The crystal's structure or ground state is in some doubt; see the notes after the results.", "structure": {"cell": {"a": 4.118, "c": 14.827}, "sites": [["Ce", "1a", 0, 0, 0], ["Ce", "1a", 0, 0, 0.4726], ["H", "1b", "1/3", "2/3", 0.4763], ["H", "1c", "2/3", "1/3", 1], ["I", "1b", "1/3", "2/3", 0.1471], ["I", "1b", "1/3", "2/3", 0.8529], ["I", "1c", "2/3", "1/3", 0.6209], ["Cl", "1c", "2/3", "1/3", 0.3591]], "relaxed_in": "r²SCAN+rVV10", "starting_structure": "a calculated one from the Open Quantum Materials Database"}, "values": {"is_altermagnet": false, "largest_spin_moment_within_a_sphere_μB": 0.94}, "ground_state": {"method": "r²SCAN+rVV10", "program": "dft", "energy_above_hull_meV_per_atom": 5, "magnetic_order": "antiferromagnetic", "kind_of_order_is_decided_in_this_method": false}, "notes_on_the_results": {"notes": ["In the calculated order, spins are opposed in 2/3 of the Ce1–Ce1 pairs at 4.12 Å and in 2/3 of the Ce2–Ce2 pairs at 4.12 Å. An element's sites are numbered as they come in the structure. The real crystal's pattern can be another.", "It isn't an altermagnet, since a translation takes one spin's atoms to the other's, which makes the two spins' bands the same at every k-point. None of the orders that were searched is one.", "The remaining notes are on the crystal's structure and ground state.", "The magnetic order is undecided, since the states that were compared may fill their orbitals differently.", "In its magnetic order, a distortion strains the crystal by up to 0.3% and shifts atoms by up to 0.01 Å, which is averaged out in the structure that is given."]}}